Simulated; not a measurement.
{"formula": "CaZn(SO4)2", "space_group": "C2/m", "property": "band gap under pressure", "method": {"name": "r²SCAN, from cells of slightly less and more volume with the shape and atoms relaxed, at 0 K", "program": "dft", "known_error": "In our tests of r²SCAN on nine mostly stiff crystals without moments, the gap's dE/d ln V was on average 1.0 eV from the measured one and its dE/dP 7 meV per GPa, though a soft crystal's error per GPa can be many times that."}, "notes": ["The remaining notes are on the crystal's structure and ground state.", "The gap in r²SCAN is typically 20 to 30% too narrow, by our tests."], "values": {"gap_slope_with_pressure_meV_per_GPa": 76.7, "gap_slope_with_log_volume_eV": -4.65, "least_direct_gap_slope_with_log_volume_eV": -6.21, "hydrostatic_bulk_modulus_GPa": 60.7}, "structure": {"cell": {"a": 7.987, "b": 5.249, "c": 7.062, "beta": 92.79}, "sites": [["Ca", "2a", 0, 0, 0], ["Zn", "2c", 0, 0, 0.5], ["S", "4i", 0.3626, 0, 0.7288], ["O", "4i", 0.2468, 0, 0.5628], ["O", "4i", 0.2806, 0, 0.9106], ["O", "8j", 0.0287, 0.2682, 0.276]], "relaxed_in": "r²SCAN", "starting_structure": "a calculated one, made by putting other elements into a structure from the Materials Project or the Crystallography Open Database and relaxing it with the learned potential PET-OMat"}, "ground_state": {"method": "r²SCAN", "program": "dft", "energy_above_hull_meV_per_atom": 16, "band_gap_eV": 5.78, "magnetic_order": "none"}, "notes_on_the_results": {"notes": ["With 2% less and more volume (steps of 0.02 in ln V), and the shape and atoms relaxed, the pressure changes by +1.26 and −1.17 GPa, which is a bulk modulus of 60.7 GPa. Each 1% of volume changes a by 0.51%, b by 0.11% and c by 0.37%, and the angles too.", "The r²SCAN gap changes by +93 meV when squeezed and by −93 meV when stretched, so dE/d ln V is −4.65 eV and dE/dP is 76.7 meV per GPa.", "The least direct gap changes by +123 meV when squeezed and by −125 meV when stretched, so its dE/d ln V is −6.21 eV and its dE/dP is 102.3 meV per GPa."]}, "run_times": {"this_property": ["r²SCAN relaxation in a fixed cell, 9 runs (12 atoms, 288 k-points): from 7 s (1 step) to 18 s (6 steps) on 16 vCPUs (AMD EPYC), summing to 2.0 min.", "r²SCAN single point with band energies, 3 runs (12 atoms, 60 k-points, bands at 42 k-points): 9 to 12 s each on 4 vCPUs (AMD EPYC), summing to 32 s.", "Together these used 34 vCPU-minutes."]}}